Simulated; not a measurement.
{"formula": "Tl2Np3SnS8", "space_group": "R3m", "property": "effective masses", "method": {"name": "r²SCAN+rVV10 without spin–orbit coupling or phonons, as the bare bands' conductivity masses, averaged over each edge's carriers at 300 K", "program": "The DFT code and BoltzTraP2 26.3.1", "known_error": "We have no test on magnets or on bands as narrow as its electrons', whose masses depend strongly on the functional, and whose real carriers often hop as small polarons."}, "notes": ["A carrier's mass is the harmonic mean over directions.", "The distance to the next band is the least at one k-point, among the states within 0.1 eV of the edge.", "The masses are averaged over magnetic domains.", "The moments are held in their order, which a real crystal may have lost at 300 K. Another order, even of nearly the same energy, can halve or double a heavy mass.", "Values are capped at 50 mₑ. A heavier mass is only rough, and the interpolation's noise can make it far too light.", "In reality an actinide's 5f bands are much changed by spin–orbit coupling and by correlation, which are left out, so the figures for any edge that is made of them are only a rough guide.", "The remaining notes are on the crystal's structure and ground state.", "A partly filled 5f shell has several states in r²SCAN, and a calculation can end in one that is up to 0.1 eV per atom above the lowest, with another gap and another ranking of the magnetic orders.", "The ground state's moments on neptunium are the spins alone, without the orbital moments that spin–orbit coupling brings. The real moments on neptunium, and their order, may be quite different, or they may vanish.", "r²SCAN puts the filled 5f levels of neptunium too high and the empty ones too low, so the real gap may be much wider than r²SCAN's.", "r²SCAN+rVV10 can choose the wrong magnetic order, or give one to a crystal that really has none."], "caution": "Some of these results are doubtful; see the notes after them.", "values": {"electron_mass_mₑ": 25, "electron_masses_by_direction_mₑ": {"in the ab plane": 20, "along c": "over 50"}, "electron_density_of_states_mass_mₑ": 13, "effective_density_of_conduction_states_at_300_K_per_cm3": 1.1e+21, "distance_to_the_next_conduction_band_of_its_spin_eV": 0.0, "hole_mass_mₑ": 1.2, "hole_masses_by_direction_mₑ": {"in the ab plane": 2.5, "along c": 0.61}, "hole_density_of_states_mass_mₑ": 1.5, "effective_density_of_valence_states_at_300_K_per_cm3": 4.5e+19, "distance_to_the_next_valence_band_of_its_spin_eV": 0.2}, "structure": {"cell": {"a": 8.013, "c": 23.041}, "sites": [["Tl", "3a", 0, 0, 0], ["Tl", "3a", 0, 0, 0.3635], ["Np", "9b", 0.1651, 0.8349, 0.2036], ["Sn", "3a", 0, 0, 0.7574], ["S", "3a", 0, 0, 0.1408], ["S", "3a", 0, 0, 0.5968], ["S", "9b", 0.1623, 0.8377, 0.4721], ["S", "9b", 0.1793, 0.8207, 0.9328]], "relaxed_in": "r²SCAN+rVV10", "starting_structure": "a calculated one from the Alexandria database"}, "ground_state": {"method": "r²SCAN+rVV10", "program": "dft", "energy_above_hull_meV_per_atom": 149, "magnetic_order": "antiferromagnetic"}, "notes_on_the_results": {"notes": ["Electrons: 19.8 mₑ in the ab plane and 51 along c, with a harmonic mean of 24.8. Their density-of-states mass, with all bands and valleys, is 12.6 mₑ. At the edge's own wavevector, the next band of its spin lies 0.10 eV higher. Among the states within 0.1 eV of the edge, that vertical distance falls to zero.", "HSE06 puts a band edge in another valley, so the masses may differ from these.", "The gap of these bands, 0.71 eV, is well under HSE06's, 1.70, so their edges may be other states than the real ones, or have other shapes.", "The magnetic cell is twice as large as the crystal's primitive cell. That folds the bands, so the next band can be the same one, brought from another wavevector.", "The remaining notes are on the crystal's structure and ground state.", "In its magnetic order, a distortion shifts atoms by up to 0.01 Å, which is averaged out in the structure that is given.", "The ground state's band edges weren't searched for again with spin–orbit coupling, so its gap with that may be too wide."]}, "run_times": {"this_property": ["r²SCAN+rVV10 single point with band energies, 6 runs (28 atoms, 64 k-points, spin-polarised): from 33 min (bands at 1 k-point) to 75 min (bands at 320 k-points) on 16 vCPUs (Intel Xeon), summing to 5.1 h.", "BoltzTraP2, band interpolation and Boltzmann transport (28 atoms, 26 bands, 311 irreducible k-points): 9 s on 4 vCPUs (AMD EPYC).", "Together these used 81 vCPU-hours."]}}